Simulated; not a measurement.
{"formula": "Ba2BiSbS5", "space_group": "Cmc2_1", "property": "Mössbauer parameters", "of": {"nucleus": "121Sb"}, "method": {"name": "r²SCAN+rVV10", "program": "dft", "known_error": "In our tests its isomer shifts missed 16 measured ones by 0.5 mm/s on average, and its quadrupole couplings missed 83 measured ones of various elements, three of them Sb's, by 10% in the median."}, "notes": ["The parameters are for atoms at rest. Velocities are for the γ ray of 37.13 keV. The coupling is eQVzz, for the ground level's tabulated quadrupole moment Q of −543 mb (Stone, IAEA, INDC(NDS)-0833, 2021).", "The isomer shift is against InSb, from the density at the nucleus by a straight line that is fitted to the measured shifts of 16 sites. In our tests that line put InSb itself at +0.47 mm/s, and not at zero. How well it ranks similar crystals hasn't been tested.", "Spin–orbit coupling is left out, which can move the gradients at and beside Bi and Sb. In our tests it moved some heavy elements' by next to nothing, and Bi's in Bi₂Se₃ by over half.", "Where the asymmetry is near 1, the signs and Vzz's axis say little.", "The remaining notes are on the crystal's structure and ground state.", "Without spin–orbit coupling, the gap in r²SCAN+rVV10 of a compound of Pb, Bi or Po can be far wider than the real one, as it is in PbTe and Bi₂Te₃.", "With spin–orbit coupling a gap in r²SCAN+rVV10 is usually too narrow, so it needn't be nearer the real one than the gap without."], "values": {"sites": {"Sb": {"isomer_shift_mm_per_s": -7.22, "quadrupole_coupling_mm_per_s": 2.99, "Vzz_1e21_V_per_m2": -6.83, "asymmetry": 0.89, "Vzz_axis": "towards a neighbouring S"}}}, "structure": {"cell": {"a": 4.315, "b": 18.139, "c": 12.828}, "sites": [["Ba", "4a", 0, 0.1047, 0], ["Ba", "4a", 0, 0.1341, 0.3746], ["Bi", "4a", 0, 0.2177, 0.6565], ["Sb", "4a", 0, 0.4589, 0.226], ["S", "4a", 0, 0.0631, 0.6121], ["S", "4a", 0, 0.2763, 0.0161], ["S", "4a", 0, 0.329, 0.3052], ["S", "4a", 0, 0.3643, 0.6854], ["S", "4a", 0, 0.4931, 0.9147]], "relaxed_in": "r²SCAN+rVV10", "starting_structure": "a calculated one from the Alexandria database"}, "ground_state": {"method": "r²SCAN+rVV10", "program": "dft", "energy_above_hull_meV_per_atom": 75, "magnetic_order": "none"}, "notes_on_the_results": {"notes": ["By Löwdin's projections, Sb's valence shell holds 1.88 s and 2.36 p electrons, of which the p orbital along the axis of Vzz holds 0.80 electrons, and the two across it 0.78 each on average. These counts move charge from anions to cations, so they compare only between sites with like neighbours, and to about 0.03 electron. In our tests an imbalance of under 0.2 electron followed the gradient poorly. In a few test crystals an s electron was worth about −19 mm/s of shift, and a p electron +1."]}, "run_times": {"this_property": ["r²SCAN+rVV10 single point with electric field gradients (18 atoms, 80 k-points): 19 s on 16 vCPUs (AMD EPYC).", "r²SCAN+rVV10 single point (18 atoms, 80 k-points): 31 s on 16 vCPUs (AMD EPYC).", "Together these used 13 vCPU-minutes."]}}